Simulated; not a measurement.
{"formula": "BaIrCuAl5", "space_group": "Imm2", "property": "orbital make-up of the electronic states", "method": {"name": "r²SCAN, with Löwdin's projections of the states", "program": "our DFT code", "known_error": "In our tests on 61 crystals, our DFT code and VASP agreed within 0.05 eV on a centre and 1 point on a share nine times in ten, but another choice of orbitals often changes a share by 10 to 60% of itself, and typically moves a centre by 0.1 eV, or by 0.3 for an early metal's d and 0.7 for a metal's p."}, "notes": ["Our DFT code projects the states on free atoms' orbitals, made orthogonal by Löwdin's method, and our own script averages over energy, so counts and shares are approximate.", "A shell's centre is the mean energy of the middle 80% of its filled states, over all its element's atoms, and its marks are the means around their 10% and 90% points. Its count includes its share of the bonds, so a formally empty shell has one too.", "Energies are from the Fermi level, and states are counted down to −12 eV, or −17 for Ba 5p and Al 3p. A shell may have gaps between its marks, so its centre is a mean and needn't be a level. Weight in a distant band can pull a mark far out, and the centre too.", "Densities of states are of both spins, and are converged to about 5%, except beside narrow peaks and in dips. Those at the Fermi level are averaged over about 0.1 eV, so beside a steep edge they take in its tail.", "The rest of the states lies in shells that aren't named, such as most elements' outer s, or in no orbital, as between the atoms. Most metals' empty p shells aren't projected on, so their neighbours' counts and shares take in part of that weight.", "The empty d shell of Ba is projected on for the shares, and not for the counts.", "The d shell of Ba is wide enough to take in part of the neighbours' states, so its weight at the Fermi level can be too high.", "These states are calculated without spin–orbit coupling, which would split Ba 5p and Ir 5d."], "structure": {"cell": {"a": 4.126, "b": 7.247, "c": 10.328}, "sites": [["Ba", "2a", 0, 0, 0], ["Ir", "2b", 0, 0.5, 0.2216], ["Cu", "2b", 0, 0.5, 0.7632], ["Al", "2b", 0, 0.5, 0.9904], ["Al", "4d", 0, 0.1862, 0.6634], ["Al", "4d", 0, 0.1885, 0.3333]], "relaxed_in": "r²SCAN", "starting_structure": "a calculated one from the Open Quantum Materials Database"}, "values": {"filled_shells": {"Ba 5p": {"electrons_per_atom": 5.9, "centre_eV": -13.23, "lower_mark_eV": -13.4, "upper_mark_eV": -11.7}, "Ir 5d": {"electrons_per_atom": 8.3, "centre_eV": -3.26, "lower_mark_eV": -5.0, "upper_mark_eV": -1.3}, "Cu 3d": {"electrons_per_atom": 9.7, "centre_eV": -3.96, "lower_mark_eV": -4.7, "upper_mark_eV": -3.1}, "Al 3p": {"electrons_per_atom": 2.3, "centre_eV": -3.3, "lower_mark_eV": -7.6, "upper_mark_eV": -0.6}}, "states_at_the_fermi_level_per_eV_per_atom": 0.28, "mean_states_per_eV_per_atom_in_ranges_from_the_fermi_level": {"−1.5 to 0 eV": 0.48, "−0.3 to 0 eV": 0.33, "0 to 0.3 eV": 0.27, "0 to 1.5 eV": 0.3}, "shares_at_the_fermi_level_percent": {"Al 3p": 50, "Ir 5d": 15, "Ba 5d": 14, "Cu 3d": 2, "the rest": 18}, "states_at_the_fermi_level_per_eV_per_atom_of_its_element": {"Ba 5d": 0.31, "Ir 5d": 0.33, "Cu 3d": 0.05, "Al 3p": 0.22}}, "ground_state": {"method": "r²SCAN", "program": "our DFT code", "energy_above_hull_meV_per_atom": 15, "magnetic_order": "none"}, "notes_on_the_results": {"notes": ["Within 1.5 eV of the Fermi level the density of states, per eV and atom and averaged over about 0.1 eV, is highest (0.68) at −1.30 eV. It stays above half of that from −2.12 to −0.12 eV, which reaches beyond those 1.5 eV. Within 1.5 eV of the Fermi level it is lowest (0.23) at the upper end of that range."]}, "run_times": {"this_property": ["Our DFT code, r²SCAN single point with density of states, 2 runs (8 atoms, 10×10×10 k-mesh, 18×18×18 k-mesh for the density of states): 58 to 72 s each on 16 vCPUs (AMD EPYC).", "Of these, the runs added for the analysis of the shells (methods run: r²SCAN) used 19 vCPU-minutes.", "Of these, the runs added for the analysis of the Fermi level (methods run: r²SCAN) used 15 vCPU-minutes.", "A calculation may also rest on runs that weren't added for it."]}}